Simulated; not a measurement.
{"formula": "Ti8FeSi2", "space_group": "Immm", "property": "Bader charges", "method": {"name": "r²SCAN, with Bader's analysis of the density", "program": "our DFT code", "known_error": "In our tests on over 100 crystals, our DFT code's and VASP's mean charges of an element differed by 0.01 e in the median, and by about 0.3 e at most, in perchlorates, where our DFT code's match a calculation with all the electrons."}, "notes": ["Sites are numbered by element in the order of the structure's list, and are given only where an element's atoms differ by 0.05 e or more.", "A Bader charge is not an oxidation state: in a salt it's usually smaller, and in an alloy it also counts how the atoms share the space.", "Our own script averages the atoms' charges, and gives any maximum of the density on a bond between two like atoms of a non-metal or metalloid to those atoms.", "Electrons between the atoms, as in an electride, count as an atom's unless the density has a maximum there.", "The remaining notes are on the crystal's structure and ground state.", "r²SCAN puts the magnetic metals Cr, Fe and Co too low in energy beside many of their compounds, so one that has been made can seem unstable, most of all where that element is among its competing phases."], "caution": "The crystal's structure or ground state is in some doubt; see the notes after the results.", "structure": {"cell": {"a": 4.441, "b": 5.923, "c": 12.925}, "sites": [["Ti", "4g", 0, 0.2599, 0], ["Ti", "4i", 0, 0, 0.1797], ["Ti", "8l", 0, 0.2363, 0.3628], ["Fe", "2b", 0, 0.5, 0.5], ["Si", "4j", 0.5, 0, 0.3144]], "relaxed_in": "r²SCAN", "starting_structure": "a calculated one from the Alexandria database"}, "values": {"mean_charges_e": {"Ti": 0.83, "Fe": -2.36, "Si": -2.15}, "charges_of_unlike_sites_e": {"Ti1": 0.83, "Ti2": 0.78, "Ti3": 0.86}, "mean_basin_volumes_Å3": {"Ti": 12.4, "Fe": 21.9, "Si": 24.3}}, "ground_state": {"method": "r²SCAN", "program": "our DFT code", "energy_above_hull_meV_per_atom": 99, "magnetic_order": "antiferromagnetic", "kind_of_order_is_decided_in_this_method": false}, "notes_on_the_results": {"notes": ["The remaining notes are on the crystal's structure and ground state.", "The magnetic order is undecided, since the lowest states are too close to rank with confidence. DFT often gives a metal weak moments that the real one lacks, so this one's may not be real."]}, "run_times": {"this_property": ["Our DFT code, r²SCAN single point with Bader charges (22 atoms, 270 k-points, spin-polarised): 2.9 min on 32 vCPUs (AMD EPYC).", "Our DFT code, r²SCAN single point with Bader charges (22 atoms, 270 k-points, spin-polarised): 2.3 min on 16 vCPUs (AMD EPYC).", "Together these used 2.1 vCPU-hours."]}}